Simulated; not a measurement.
{"formula": "ScSbSe3", "space_group": "P2_1/m", "property": "point defect", "of": {"defect": "Sb on Se's site", "site": ["Se", "2e", 0.397, 0.25, 0.1587]}, "method": {"name": "DD-RSH-CAM supercell at one k-point, with the atoms held where r²SCAN+rVV10 left them after a search in PBEsol, and corrected for its size", "program": "VASP 6.6.1, with our DFT code for the band gap and the permittivities, and pydefect 0.10.1 for the correction", "known_error": "This sort of defect wasn't checked systematically, but donors' levels deeper than 0.1 eV were 0.4 eV from measured ones on average, and anion vacancies' 0.2 eV."}, "notes": ["Only the nearest neighbours are listed, so longer bonds may be left out.", "The remaining notes are on the crystal's structure and ground state.", "Without spin–orbit coupling, a narrow gap in r²SCAN+rVV10 of a compound of Sb, Te, Hg or Tl can be too wide as well as too narrow."], "caution": "Some of these results are doubtful; see the notes after them.", "values": {"host_band_gap_eV": 1.24, "stable_charges": [0, -1], "transition_levels": [{"charges": "0/-1", "above_valence_band_eV": null, "below_conduction_band_eV": null}]}, "structure": {"cell": {"a": 7.007, "b": 3.888, "c": 9.657, "beta": 89.94}, "sites": [["Sc", "2e", 0.0688, 0.25, 0.326], ["Sb", "2e", 0.4195, 0.25, 0.7017], ["Se", "2e", 0.0876, 0.25, 0.8323], ["Se", "2e", 0.397, 0.25, 0.1587], ["Se", "2e", 0.7772, 0.25, 0.5095]], "relaxed_in": "r²SCAN+rVV10", "starting_structure": "a calculated one from the Alexandria database"}, "ground_state": {"method": "r²SCAN+rVV10", "program": "our DFT code", "energy_above_hull_meV_per_atom": 27, "magnetic_order": "none"}, "notes_on_the_results": {"notes": ["Charges from +1 to −1 were calculated, in a supercell of 50 atoms whose images lie 10.5 Å apart. There, at one mean-value k-point, away from Γ, VASP relaxed ten defect structures with PBEsol, and then, with r²SCAN+rVV10, the best at each charge that the defect held. A relaxation stops, often at its first step in the second functional, once it is predicted to gain under 4 meV more in the first or 8 meV in the second, and that gain is counted. One that runs out of steps may have up to 50 meV left. The size correction (after Kumagai and Oba) uses a static permittivity of 8 to 26 by axis. Of three sites it is on the one that is lowest at a charge of −1, by 0.48 and 0.61 eV in PBEsol. Its other charges were started only there, and on another site its levels may differ.", "VASP then ran DD-RSH-CAM on two of the defect's structures and on the perfect cell, with the atoms held. Those are the states that were stable in r²SCAN or might become so, and the hybrid hasn't tested any other charge. The valence-band top is the perfect cell's highest level, moved by r²SCAN's step from its k-point to the true top, and the gap of 1.2 eV is DD-RSH-CAM's by our DFT code. These values leave out spin–orbit coupling, which narrows the ground state's gap by 0.04 eV. DD-RSH-CAM's share of exact exchange falls from 100% at short range to 10% at long range, which is the inverse of the crystal's electronic permittivity, and is half way between at 0.4 Å.", "A carrier is widely spread in the hybrid. In so small a cell its exchange with itself and the size correction then make its level too deep, so that isn't settled. In our tests such acceptors came out 0.15 to 0.35 eV deeper than measured.", "As the Fermi level rises through the gap, the defect's charge goes from 0 to −1. (0/−1) isn't settled, and came out 0.05 eV above the valence-band top and 1.19 eV below the conduction-band bottom. No positive state was found to be stable in the gap.", "Counting from the valence-band top, the study from r²SCAN+rVV10's energies, in HSE06's gap of 1.1 eV, has (0/−1) shallow, about 0.028 eV from the valence-band top by a hydrogen-like model.", "At a charge of −1, it has 2 Sb at 2.81 Å and 1 Sc at 2.96 Å, where Se had 2 Sb at 2.69 Å and 1 Sc at 2.81 Å, and lies 0.3 Å off the site. At a charge of 0, with one unpaired electron and 33% of the atoms' spin on three Sb, it has 2 Sb at 2.82 Å and 1 Sc at 2.96 Å, where Se had 2 Sb at 2.69 Å and 1 Sc at 2.81 Å, and lies 0.3 Å off the site.", "At a charge of 0 a carrier has a wide orbital, which in so small a cell gains up to 0.18 eV too much by exchange with itself, so it may be bound that much less."]}, "run_times": {"this_property": ["Our DFT code, r²SCAN DFPT permittivity and Born charges with their ground state (10 atoms, 96 k-points, further k-points of its own for the field's response): 43 s on 16 vCPUs (AMD EPYC).", "Our DFT code, RPA@r²SCAN dielectric matrix at one q-point with its ground state (10 atoms, 2 k-points, 1,098 empty bands, 150 eV screening cutoff): 21 s on 16 vCPUs (AMD EPYC).", "Our DFT code, DD-RSH-CAM single point (10 atoms, 72 k-points): 3.6 min on 16 vCPUs (AMD EPYC).", "Our DFT code, DD-RSH-CAM's screened stand-in single point with band energies (10 atoms, 72 k-points, bands at 2 k-points): 3.4 min on 16 vCPUs (AMD EPYC).", "Our DFT code, r²SCAN single point, 2 runs (10 atoms): 7 s (36 k-points) and 13 s (144 k-points) on 4 vCPUs (AMD EPYC).", "Our DFT code, r²SCAN single point with band energies (10 atoms, 96 k-points, bands at 139 k-points): 12 s on 16 vCPUs (AMD EPYC).", "Our DFT code, r²SCAN single point with band energies, 2 runs (10 atoms): 13 s (72 k-points, bands at 4 k-points) and 18 s (96 k-points, bands at 40 k-points) on 4 vCPUs (AMD EPYC).", "Our DFT code, HSE06 single point with band energies (10 atoms, 72 k-points, bands at 2 k-points): 2.9 min on 16 vCPUs (AMD EPYC).", "Our DFT code, r²SCAN DFPT Γ-point phonons, permittivity and Born charges with their ground state (10 atoms, 96 k-points, further k-points of its own for the field's response): 82 s on 16 vCPUs (AMD EPYC).", "pydefect, finite-size charge corrections, 10 runs: 2 to 3 s each on 4 vCPUs, summing to 24 s.", "Its runs, timed or not, include those on the perfect crystal, and the semilocal search for the defect's structures."]}}